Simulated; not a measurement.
{"material": "amorphous Zr₅₇Ti₂₂Y₂₁ oxide", "family": "amorphous high-κ oxides", "design": {"base": "Zr", "second": "Y", "second_percent": 21, "third": "Ti", "third_percent": 22, "fourth": null, "fourth_percent": 0, "nitrogen": 0}, "nominal_atomic_percent": {"O": 65.46, "Ti": 7.6, "Y": 7.25, "Zr": 19.69}, "method": "One cell of this glass, which learned potentials quenched from the melt and DFT then relaxed. One cell's values scatter about the glass's. Springs kept the hot anions from pairing. So fast a quench leaves more disorder than a real glass has, and the composition may really crystallise or unmix. VASP then calculated the cells in r²SCAN+rVV10 at one k-point, without spin. A cell counts as relaxed if no force is over 0.15 eV/Å. A learned potential proposes how the ions follow a strain or a field, and directions in which it slides are pinned. That can leave one cell's modulus a fifth too high. The moduli are Voigt's averages, an upper bound. Neighbours are counted within 1.32 times the cation's usual distance to its three nearest anions, and their means are over the cations. The mean bond length averages each kind of bond's median. The formation energy is from the elements' crystals and molecules, whose runs had their own cutoff and k-meshes, with no correction. The electrons' responses are plain r²SCAN's. The spectrum is of independent electrons on a finer mesh, with the empty bands raised by HSE06's shift. Tauc's line is fitted where α is 30,000 to 200,000 per cm, and no gap is given where it ends well below the cells' lowest transitions. The index is at 633 nm, from ε∞ in a finite field, with that spectrum's dispersion.", "check_against_measurements": {"summary": "Against measurements on dense films and bulk glasses of oxides and oxynitrides, this method's mean error, and its root-mean-square error in a change, were: density 1% low and 5% (45 cases); Young's modulus 18% low and 21% (29 cases); index 1% high and 3% (34 cases); dielectric constant κ 3% low and 37% (76 cases); Tauc gap 13% low and 23% (31 cases, and 1 with no value). Over amorphous materials of all sorts, they were 1% high and 2% for 50 bond lengths, and 1% high and 13% for 53 coordination numbers. No formation energy or thermal conductivity was compared.", "properties": {"density": {"bar": "met", "least_change_taken_as_resolved": "12%"}, "Young's modulus": {"bar": "missed, with an error in a change of 21% (23% among films), against a bar of 11% and 64% for predicting no change", "least_change_taken_as_resolved": "26%"}, "refractive index": {"bar": "missed, with an error in a change of 4.1% among films, against a bar of 3.5% and 19% for predicting no change", "least_change_taken_as_resolved": "7%"}, "dielectric constant κ": {"bar": "missed, with an error in a change of 37% (45% among films), against a bar of 15% and 90% for predicting no change", "least_change_taken_as_resolved": "57%"}, "Tauc gap": {"bar": "missed, with an error in a change of 23%, against a bar of 9% and 39% for predicting no change", "least_change_taken_as_resolved": "26%"}, "mean bond length": {"bar": "missed, with an error in a change of 2.7% among films, against a bar of 2% and 22% for predicting no change", "least_change_taken_as_resolved": "4%"}, "mean coordination number": {"bar": "missed, with an error in a change of 13% (15% among films), against a bar of 10% and 69% for predicting no change", "least_change_taken_as_resolved": "17%"}}}, "known_limit": "In the comparison with measurements, five of nine films with much La or Zr had a calculated κ of 1.6 to 1.8 times the measured one, though two of LaLuO₃ had a third too little. So a rise in κ that comes from adding either may not be real.", "atoms_in_the_cell": {"O": 66, "Ti": 7, "Y": 8, "Zr": 20}, "density_g_per_cm3": 5.307, "youngs_modulus_gpa": 132.612, "mean_coordination": 6.629, "mean_bond_length_angstrom": 2.154, "formation_energy_ev_per_atom": -3.662, "bulk_modulus_gpa": 104.904, "shear_modulus_gpa": 51.428, "failures": [], "structure_from_the_learned_potential": {"cubic_cell_side_angstrom": 10.74, "positions_angstrom": {"O": [[3.711, 8.235, 4.101], [9.076, 6.867, 3.92], [6.428, 7.682, 6.421], [7.644, 9.668, 5.189], [2.264, 10.316, 2.986], [5.92, 2.256, 6.532], [9.645, 1.058, 9.219], [6.207, 10.318, 1.943], [10.563, 4.947, 8.852], [0.701, 2.68, 4.402], [9.224, 2.719, 1.112], [5.161, 1.777, 9.378], [1.342, 4.933, 2.881], [3.317, 1.729, 7.442], [9.29, 9.052, 8.634], [1.376, 7.998, 9.104], [9.133, 10.125, 0.783], [1.643, 0.444, 0.108], [8.755, 0.852, 3.825], [1.239, 8.035, 6.382], [0.295, 5.745, 5.579], [1.073, 7.564, 3.518], [6.604, 2.525, 3.807], [4.114, 5.436, 3.354], [7.785, 7.759, 1.512], [5.617, 0.189, 4.469], [2.488, 4.959, 8.07], [1.611, 0.36, 5.54], [3.916, 10.379, 9.242], [4.831, 3.439, 2.02], [7.078, 10.735, 7.27], [4.287, 9.719, 6.723], [10.137, 9.289, 4.036], [0.542, 2.699, 6.808], [6.414, 7.803, 3.777], [7.945, 6.719, 9.11], [9.96, 7.312, 10.727], [1.15, 2.45, 9.184], [4.009, 8.636, 1.161], [6.773, 5.158, 3.494], [0.277, 1.12, 2.391], [5.87, 4.899, 5.893], [2.652, 6.704, 1.904], [3.244, 3.466, 10.284], [1.614, 5.53, 0.096], [9.915, 5.042, 1.525], [3.969, 0.869, 1.083], [4.399, 5.782, 0.317], [8.459, 5.156, 6.432], [3.285, 4.166, 5.571], [3.856, 6.654, 6.493], [1.389, 8.462, 0.968], [1.29, 10.592, 8.291], [7.034, 10.439, 10.021], [5.423, 4.859, 8.385], [3.817, 7.782, 8.848], [6.032, 8.137, 10.348], [9.234, 3.771, 3.768], [7.621, 3.462, 9.217], [1.993, 2.817, 1.69], [7.066, 4.905, 0.886], [9.207, 7.877, 6.325], [3.815, 2.123, 4.059], [6.777, 2.066, 1.137], [9.761, 0.19, 6.455], [8.519, 2.603, 6.295]], "Ti": [[8.597, 9.61, 6.928], [2.039, 0.949, 1.758], [10.425, 7.587, 4.875], [4.042, 5.023, 7.058], [0.122, 1.229, 7.897], [1.485, 4.274, 9.339], [2.698, 8.582, 2.592]], "Y": [[8.878, 5.071, 10.318], [5.552, 3.685, 10.427], [5.909, 6.658, 1.862], [5.829, 7.066, 8.427], [10.386, 7.022, 8.026], [8.108, 9.336, 2.995], [0.248, 9.61, 10.209], [2.462, 6.246, 4.671]], "Zr": [[7.399, 6.401, 5.086], [2.972, 1.537, 9.589], [7.42, 1.08, 5.301], [5.024, 3.923, 4.249], [0.018, 0.39, 4.288], [3.109, 4.615, 1.606], [0.098, 3.303, 2.456], [5.175, 0.689, 7.696], [5.304, 1.29, 2.626], [2.894, 7.3, 10.566], [2.42, 2.132, 5.611], [2.527, 8.944, 7.605], [5.41, 9.0, 5.115], [8.352, 1.107, 0.05], [7.135, 3.759, 7.293], [7.704, 3.618, 2.351], [5.218, 10.026, 0.127], [0.454, 6.6, 1.682], [8.088, 8.41, 10.407], [10.069, 3.918, 5.628]]}}, "structure_relaxed_by_dft": {"cubic_cell_side_angstrom": 10.711, "positions_angstrom": {"O": [[3.728, 8.258, 4.129], [9.174, 6.678, 3.847], [6.511, 7.675, 6.423], [7.677, 9.632, 5.132], [2.111, 10.267, 3.01], [5.979, 2.22, 6.567], [9.618, 1.016, 9.098], [6.239, 10.346, 1.797], [10.542, 4.908, 8.775], [0.695, 2.55, 4.352], [9.169, 2.672, 1.004], [4.945, 2.096, 9.246], [1.248, 4.904, 2.911], [3.307, 1.677, 7.393], [9.258, 8.93, 8.57], [1.337, 8.032, 9.101], [8.872, 10.104, 0.51], [1.661, 0.45, 0.068], [8.789, 0.851, 3.786], [1.375, 7.994, 6.391], [0.342, 5.723, 5.671], [1.142, 7.541, 3.595], [6.626, 2.555, 3.812], [4.056, 5.471, 3.415], [7.8, 7.715, 1.558], [5.699, 0.152, 4.337], [2.514, 5.05, 8.129], [1.64, 0.295, 5.529], [3.89, 10.447, 9.239], [4.78, 3.481, 2.067], [7.163, 10.698, 7.188], [4.408, 9.695, 6.793], [10.071, 9.203, 3.904], [0.627, 2.701, 6.754], [6.434, 7.78, 3.79], [7.864, 6.535, 9.077], [9.91, 7.122, 10.699], [1.101, 2.479, 9.14], [3.917, 8.602, 1.194], [6.753, 5.167, 3.482], [0.231, 1.065, 2.269], [5.918, 4.874, 5.902], [2.552, 6.701, 1.919], [3.112, 3.528, 10.351], [1.496, 5.511, 0.155], [9.774, 4.95, 1.565], [3.954, 0.861, 1.119], [4.331, 5.806, 0.37], [8.478, 5.098, 6.413], [3.294, 4.151, 5.618], [3.976, 6.61, 6.608], [1.239, 8.433, 1.014], [1.281, 10.585, 8.258], [6.575, 0.171, 9.676], [5.471, 4.851, 8.407], [3.811, 7.871, 8.949], [6.118, 8.211, 10.289], [9.22, 3.704, 3.771], [7.625, 3.218, 9.245], [1.999, 2.781, 1.778], [7.041, 4.944, 0.856], [9.193, 7.789, 6.236], [3.886, 2.107, 4.09], [6.708, 2.164, 1.137], [9.799, 0.126, 6.373], [8.581, 2.559, 6.335]], "Ti": [[8.607, 9.54, 6.864], [2.038, 0.926, 1.727], [10.388, 7.555, 4.801], [4.069, 4.949, 7.128], [0.118, 1.222, 7.788], [1.486, 4.277, 9.36], [2.638, 8.529, 2.663]], "Y": [[8.886, 4.925, 10.254], [5.447, 3.771, 10.472], [5.896, 6.645, 1.899], [5.78, 7.086, 8.388], [10.484, 6.936, 7.893], [8.033, 9.425, 2.894], [0.184, 9.685, 10.157], [2.48, 6.272, 4.863]], "Zr": [[7.438, 6.368, 5.088], [2.937, 1.602, 9.494], [7.464, 1.083, 5.27], [5.019, 3.936, 4.252], [0.103, 0.32, 4.189], [3.029, 4.638, 1.677], [0.059, 3.215, 2.422], [5.337, 0.672, 7.88], [5.321, 1.341, 2.593], [2.756, 7.29, 10.582], [2.462, 2.071, 5.598], [2.58, 9.004, 7.64], [5.461, 9.001, 5.134], [8.139, 1.254, 10.524], [7.154, 3.721, 7.304], [7.708, 3.664, 2.322], [5.13, 9.938, 0.139], [0.345, 6.539, 1.777], [8.183, 8.169, 10.372], [10.089, 3.873, 5.6]]}}, "run_times": ["melt and quench on the learned potential PET-MAD-S 1.6 (with VASP's single points, to correct its pressure), 6 runs (99 to 104 atoms): 5,641 to 8,816 s each on 4 vCPUs (AMD EPYC).", "r²SCAN+rVV10 relaxation in VASP, 6 runs (99 to 104 atoms): 458 to 2,129 s each on 16 vCPUs (AMD EPYC, Intel Xeon).", "r²SCAN response to a field in VASP, 4 runs (99 to 104 atoms): 1,281 to 2,971 s each on 16 vCPUs (AMD EPYC, Intel Xeon).", "r²SCAN+rVV10 force constants in VASP, 4 runs (99 to 104 atoms): 698 to 1,546 s each on 16 vCPUs (AMD EPYC, Intel Xeon).", "r²SCAN+rVV10 elastic constants in VASP, 6 runs (99 to 104 atoms): 788 to 2,043 s each on 16 vCPUs (AMD EPYC, Intel Xeon).", "HSE06 levels in VASP, 4 runs (99 to 104 atoms): 227 to 583 s each on 16 vCPUs (AMD EPYC, Intel Xeon).", "r²SCAN optical spectrum in VASP, 4 runs (99 to 104 atoms): 818 to 1,468 s each on 16 vCPUs (AMD EPYC, Intel Xeon)."]}